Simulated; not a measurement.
{"formula": "K2Mg(SeO3)2", "space_group": "R-3m", "property": "refractive index and optical absorption", "method": {"name": "r²SCAN by independent particles, moved to HSE06's gap, without excitons, local fields, phonons or spin–orbit coupling", "program": "dft", "known_error": "In our tests on 54 crystals with direct gaps over 1.2 eV, it missed the refractive index measured below the gap by 3% on average, while Abbe numbers were about a quarter too high, and absorption near the edge was often only half the measured."}, "notes": ["Local fields, which are strong in a molecule or a molecular ion, would lower the index most along its bonds, and can halve the birefringence.", "The onsets share the error of HSE06's gap. In our tests on 19 crystals other than halides to which it gave over 6 eV, HSE06 missed the measured gap, mostly an edge of absorption, by 0.65 eV on average, and was usually too narrow.", "Coordinates of k are in the reciprocal axes of the conventional cell.", "The remaining notes are on the crystal's structure and ground state.", "The gap in r²SCAN is typically 20 to 30% too narrow, by our tests."], "values": {"refractive_index_at_long_wavelengths": 1.74, "electronic_permittivity": 3.04, "refractive_index_at_589_nm": 1.77, "refractive_index_at_589_nm_by_polarisation": {"across c": 1.82, "along c": 1.65}, "birefringence_at_long_wavelengths": 0.158, "birefringence_at_589_nm": 0.17, "abbe_number": 44, "onset_of_direct_absorption_at_1_per_μm_eV": 6.1, "onset_above_band_gap_eV": 0.02, "onset_of_direct_absorption_at_10_per_μm_eV": 6.12, "direct_absorption_at_589_nm_per_μm": 0, "efficiency_of_an_ideal_solar_cell_0.5_μm_thick_by_direct_absorption_percent": 0.0}, "structure": {"cell": {"a": 5.533, "c": 18.479}, "sites": [["K", "6c", 0, 0, 0.194], ["Mg", "3a", 0, 0, 0], ["Se", "6c", 0, 0, 0.3682], ["O", "18h", 0.1612, 0.8388, 0.5936]], "relaxed_in": "r²SCAN", "starting_structure": "a calculated one, made by putting other elements into a structure from the Materials Project or the Crystallography Open Database and relaxing it with the learned potential PET-OMat"}, "ground_state": {"method": "r²SCAN", "program": "dft", "energy_above_hull_meV_per_atom": 0, "magnetic_order": "none"}, "notes_on_the_results": {"notes": ["Every transition is moved up by 0.96 eV, which makes the least direct gap 6.10 eV, as in HSE06. The band gap in HSE06 is 6.08 eV, and without phonons nothing is absorbed between the two.", "The transition across r²SCAN's least direct gap, at a point near k = (0.34, 0.34, 0), is weak: its Kane energy 2|p|²/m is 0.69 eV, as a mean over polarisations (1.0 across c and 0.03 along c). The first transition at that point whose mean Kane energy is 1 eV or more lies 1.19 eV higher. But absorption is strong just above that gap, so the transition across the least direct gap doesn't describe the edge.", "Some polarisation reaches 1 per μm at 6.10 eV, and at 6.55 eV all of them do, a spread of 0.45 eV. By axis, it is first reached at 6.10 eV across c and 6.55 eV along c.", "Up to 13 eV, the mean ε₂, smoothed by 0.1 eV, has peaks of 3.4 at 6.9 eV, 4.3 at 8.9 eV, 3.6 at 11.0 eV and 3.3 at 11.9 eV."]}, "run_times": {"this_property": ["HSE06 single point with band energies (11 atoms, 36 k-points, bands at 5 k-points): 9 s on 16 vCPUs (AMD EPYC).", "r²SCAN single point with independent-particle optics (11 atoms, 100 k-points, 83 bands, k·p interpolation between the k-points): 26 s on 4 vCPUs (AMD EPYC).", "r²SCAN single point with independent-particle optics (11 atoms, 100 k-points, 1 k-point for the optics, 22 empty bands): 9 s on 4 vCPUs (Intel Xeon).", "Together these used 4.7 vCPU-minutes."]}}